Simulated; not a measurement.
{"formula": "ErPdSb", "space_group": "F-43m", "property": "band gap under pressure", "method": {"name": "r²SCAN, from cells of slightly less and more volume with the shape and atoms relaxed, at 0 K", "program": "our DFT code", "known_error": "In our tests of r²SCAN on nine mostly stiff crystals without moments, the gap's dE/d ln V was on average 1.0 eV from the measured one and its dE/dP 7 meV per GPa, though a soft crystal's error per GPa can be many times that; none of those tests used our PAW files with 4f in the core."}, "notes": ["With 4f held in the core, the band edges are those of the other electrons, and the real crystal may have a 4f level between them.", "The slopes leave out spin–orbit coupling, which can change them.", "The remaining notes are on the crystal's structure and ground state.", "Er is calculated as trivalent, with its 4f electrons held in the core, so their moment and levels are left out. Its PAW file is pslibrary's, regenerated with an added f projector that was set by agreement with VASP.", "The ground state's values with spin–orbit coupling are our DFT code's without it, plus the changes that VASP finds in r²SCAN, since our DFT code can't add it with our PAW files that hold 4f electrons in the core."], "caution": "Some of these results are doubtful; see the notes after them.", "structure": {"cell": {"a": 6.518}, "sites": [["Er", "4a", 0, 0, 0], ["Pd", "4c", 0.25, 0.25, 0.25], ["Sb", "4b", 0.5, 0.5, 0.5]], "relaxed_in": "r²SCAN", "starting_structure": "a calculated one from the Materials Project"}, "values": {"gap_slope_with_pressure_meV_per_GPa": 2.7, "gap_slope_with_log_volume_eV": -0.27, "least_direct_gap_slope_with_log_volume_eV": -2.87, "hydrostatic_bulk_modulus_GPa": 100}, "ground_state": {"method": "r²SCAN", "program": "our DFT code", "energy_above_hull_meV_per_atom": 0, "band_gap_eV": 0.27, "band_gap_with_spin_orbit_eV": 0.21, "magnetic_order_without_4f_moments": "none"}, "notes_on_the_results": {"notes": ["With 1% less and more volume (steps of 0.01 in ln V), and the shape and atoms relaxed, the pressure changes by +1.03 and −0.98 GPa, which is a bulk modulus of 100 GPa.", "The r²SCAN gap changes by +3 meV when squeezed and by −3 meV when stretched, so dE/d ln V is −0.27 eV and dE/dP is 2.7 meV per GPa.", "The least direct gap changes by +28 meV when squeezed and by −29 meV when stretched, so its dE/d ln V is −2.87 eV and its dE/dP is 28.6 meV per GPa.", "A slope of under 1 eV in the volume is within the method's error, so even its sign is unsure.", "The remaining notes are on the crystal's structure and ground state.", "Without spin–orbit coupling, a narrow gap in r²SCAN of a compound of Sb, Te, Hg or Tl can be too wide as well as too narrow."]}, "run_times": {"this_property": ["Our DFT code, r²SCAN relaxation in a fixed cell, 3 runs (3 atoms, 8×8×8 k-mesh, 1 step): 8 s each on 4 vCPUs (AMD EPYC), summing to 24 s.", "Our DFT code, r²SCAN single point with band energies, 3 runs (3 atoms, 7×7×7 k-mesh, bands at 73 k-points): 8 s each on 4 vCPUs (AMD EPYC), summing to 24 s.", "Together these used 3.2 vCPU-minutes."]}}